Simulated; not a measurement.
{"series": "the step X–H → H in one of that atom's back bonds (X is the site's own atom), at the dangling bonds in a stack of Al₂O₃ on As-terminated GaAs(001)", "what_changes": "the site", "about": "These values are gathered from the members' own records, and the series may have further members that aren't given here. A pair of members is compared in the methods that have both. The methods disagree on it if two put it in opposite orders, each by more than any stated margin, and it's otherwise too close to tell if one is within that margin. Signs are counted likewise. A percentage is null where the mean size is within the margin. Agreement between methods doesn't show that they're right.", "quantities": [{"quantity": "the barrier from the start, in eV", "methods_and_checks": ["Plane-wave PAW DFT, with waves that fade out about a cutoff of 510 eV and end at 561, the one k-point (¼, ¼, ¼) and 0.01 eV of Gaussian smearing. A learned potential proposed each route, and r²SCAN and HSE06 each relaxed its ends and its elastic band, unless a member's note says otherwise. The other hybrids are single points on HSE06's path, and the other functionals on r²SCAN's. Each member has its own lowest route, so the partner atoms can differ, as well as what the series changes. A route has a start and an end. Each is this route's own local minimum, with the reactants or the products side by side, and their lowest form can lie well under it. Against 10 measured activation energies of H₂'s reaction with dangling bonds and of the H's loss, with zero-point terms, HSE06 was 0.35 eV off on average (16% of their size). That missed our marks, but beat predicting no change between like cases. The others' mean misses were: HISS 0.36 eV (17%), r²SCAN 0.39 eV (18%). At the Si and Ge of a channel, its barriers counted from H₂ in the gas were on average 0.33 eV too low (21%), and its energies to free an H atom 0.48 eV too high (18%). Some of the measured barriers count from H₂ dissolved in the oxide, which could move that first error by 0.1 eV (6%) either way. Those are all in Si, SiGe, SiC or SiO₂, and no other material's, passivant's or step's energy was checked. On Al₂O₃ on As-terminated GaAs(001): Its faces' As was allowed to bond to the film's metal but not to O, which sets a large dipole. Eight As atoms there are threefold. In HSE06 the film's bands, and probably its defects' levels with them, lie 1.0 eV lower against the channel than on a cation-terminated (001) face, and the barrier for electrons is 0.4 eV in place of 1.4. Measured barriers are nearer the latter."], "members": [{"member": "a dangling bond on As, backed by two Ga and one As, at H108, 1.6 Å into the GaAs from interface 2, the lower As-terminated (001) face of GaAs under Al₂O₃", "note": "In HSE06 and r²SCAN H243 ends on As4 alone, and not midway in a bond. In r²SCAN another route's start, with the reactants placed otherwise, lies 0.30 eV under this one's, so the barrier from there is that much higher.", "HSE06": 0.6, "HISS": 0.77, "r²SCAN": 0.49, "RPBE": 0.36}, {"member": "a dangling bond on As, backed by two Ga, at H106, 0.7 Å into the GaAs from interface 1, the upper As-terminated (001) face of GaAs under Al₂O₃", "note": "In HSE06 and r²SCAN the step between the relaxed ends differs from its name, as As101–As104 also forms. In HSE06 and r²SCAN H243 ends on Ga93 alone, and not midway in a bond. In r²SCAN another route's end, with the products placed otherwise, lies 0.31 eV under this one's, so the barrier from there is that much higher.", "HSE06": 1.69, "HISS": 1.71, "r²SCAN": 1.69, "RPBE": 1.7}], "agreement": {"margin": 0.05, "all methods": {"on_each_member's_sign": {"agree": 2, "disagree": 0}, "on_each_pair's_order": {"agree": 1, "disagree": 0}}, "HISS against HSE06": {"on_each_member's_sign": {"agree": 2, "disagree": 0}, "on_each_pair's_order": {"agree": 1, "disagree": 0}, "mean_difference": 0.095, "mean_absolute_difference_as_percent_of_the_mean_size": 8.3, "mean_absolute_difference_in_changes_between_members_as_percent_of_their_mean_size": 13.8}, "r²SCAN against HSE06": {"on_each_member's_sign": {"agree": 2, "disagree": 0}, "on_each_pair's_order": {"agree": 1, "disagree": 0}, "mean_difference": -0.055, "mean_absolute_difference_as_percent_of_the_mean_size": 4.8, "mean_absolute_difference_in_changes_between_members_as_percent_of_their_mean_size": 10.1}, "RPBE against HSE06": {"on_each_member's_sign": {"agree": 2, "disagree": 0}, "on_each_pair's_order": {"agree": 1, "disagree": 0}, "mean_difference": -0.115, "mean_absolute_difference_as_percent_of_the_mean_size": 10.9, "mean_absolute_difference_in_changes_between_members_as_percent_of_their_mean_size": 22.9}}}, {"quantity": "the reverse barrier, in eV", "methods_and_checks": ["Plane-wave PAW DFT, with waves that fade out about a cutoff of 510 eV and end at 561, the one k-point (¼, ¼, ¼) and 0.01 eV of Gaussian smearing. A learned potential proposed each route, and r²SCAN and HSE06 each relaxed its ends and its elastic band, unless a member's note says otherwise. The other hybrids are single points on HSE06's path, and the other functionals on r²SCAN's. Each member has its own lowest route, so the partner atoms can differ, as well as what the series changes. A route has a start and an end. Each is this route's own local minimum, with the reactants or the products side by side, and their lowest form can lie well under it. Against 10 measured activation energies of H₂'s reaction with dangling bonds and of the H's loss, with zero-point terms, HSE06 was 0.35 eV off on average (16% of their size). That missed our marks, but beat predicting no change between like cases. The others' mean misses were: HISS 0.36 eV (17%), r²SCAN 0.39 eV (18%). At the Si and Ge of a channel, its barriers counted from H₂ in the gas were on average 0.33 eV too low (21%), and its energies to free an H atom 0.48 eV too high (18%). Some of the measured barriers count from H₂ dissolved in the oxide, which could move that first error by 0.1 eV (6%) either way. Those are all in Si, SiGe, SiC or SiO₂, and no other material's, passivant's or step's energy was checked. On Al₂O₃ on As-terminated GaAs(001): Its faces' As was allowed to bond to the film's metal but not to O, which sets a large dipole. Eight As atoms there are threefold. In HSE06 the film's bands, and probably its defects' levels with them, lie 1.0 eV lower against the channel than on a cation-terminated (001) face, and the barrier for electrons is 0.4 eV in place of 1.4. Measured barriers are nearer the latter."], "members": [{"member": "a dangling bond on As, backed by two Ga and one As, at H108, 1.6 Å into the GaAs from interface 2, the lower As-terminated (001) face of GaAs under Al₂O₃", "note": "In HSE06 and r²SCAN H243 ends on As4 alone, and not midway in a bond. In r²SCAN another route's start, with the reactants placed otherwise, lies 0.30 eV under this one's, so the barrier from there is that much higher.", "HSE06": 1.22, "HISS": 1.39, "r²SCAN": 1.1, "RPBE": 0.99}, {"member": "a dangling bond on As, backed by two Ga, at H106, 0.7 Å into the GaAs from interface 1, the upper As-terminated (001) face of GaAs under Al₂O₃", "note": "In HSE06 and r²SCAN the step between the relaxed ends differs from its name, as As101–As104 also forms. In HSE06 and r²SCAN H243 ends on Ga93 alone, and not midway in a bond. In r²SCAN another route's end, with the products placed otherwise, lies 0.31 eV under this one's, so the barrier from there is that much higher.", "HSE06": 0.08, "HISS": 0.08, "r²SCAN": 0.07, "RPBE": 0.05}], "agreement": {"margin": 0.05, "all methods": {"on_each_member's_sign": {"agree": 1, "disagree": 0, "too_close_to_tell": 1}, "on_each_pair's_order": {"agree": 1, "disagree": 0}}, "HISS against HSE06": {"on_each_member's_sign": {"agree": 2, "disagree": 0}, "on_each_pair's_order": {"agree": 1, "disagree": 0}, "mean_difference": 0.085, "mean_absolute_difference_as_percent_of_the_mean_size": 13.1, "mean_absolute_difference_in_changes_between_members_as_percent_of_their_mean_size": 14.9}, "r²SCAN against HSE06": {"on_each_member's_sign": {"agree": 2, "disagree": 0}, "on_each_pair's_order": {"agree": 1, "disagree": 0}, "mean_difference": -0.065, "mean_absolute_difference_as_percent_of_the_mean_size": 10.0, "mean_absolute_difference_in_changes_between_members_as_percent_of_their_mean_size": 9.6}, "RPBE against HSE06": {"on_each_member's_sign": {"agree": 1, "disagree": 0, "too_close_to_tell": 1}, "on_each_pair's_order": {"agree": 1, "disagree": 0}, "mean_difference": -0.13, "mean_absolute_difference_as_percent_of_the_mean_size": 20.0, "mean_absolute_difference_in_changes_between_members_as_percent_of_their_mean_size": 17.5}}}, {"quantity": "the reaction energy, in eV", "methods_and_checks": ["Plane-wave PAW DFT, with waves that fade out about a cutoff of 510 eV and end at 561, the one k-point (¼, ¼, ¼) and 0.01 eV of Gaussian smearing. A learned potential proposed each route, and r²SCAN and HSE06 each relaxed its ends and its elastic band, unless a member's note says otherwise. The other hybrids are single points on HSE06's path, and the other functionals on r²SCAN's. Each member has its own lowest route, so the partner atoms can differ, as well as what the series changes. A route has a start and an end. Each is this route's own local minimum, with the reactants or the products side by side, and their lowest form can lie well under it. Against 10 measured activation energies of H₂'s reaction with dangling bonds and of the H's loss, with zero-point terms, HSE06 was 0.35 eV off on average (16% of their size). That missed our marks, but beat predicting no change between like cases. The others' mean misses were: HISS 0.36 eV (17%), r²SCAN 0.39 eV (18%). At the Si and Ge of a channel, its barriers counted from H₂ in the gas were on average 0.33 eV too low (21%), and its energies to free an H atom 0.48 eV too high (18%). Some of the measured barriers count from H₂ dissolved in the oxide, which could move that first error by 0.1 eV (6%) either way. Those are all in Si, SiGe, SiC or SiO₂, and no other material's, passivant's or step's energy was checked. On Al₂O₃ on As-terminated GaAs(001): Its faces' As was allowed to bond to the film's metal but not to O, which sets a large dipole. Eight As atoms there are threefold. In HSE06 the film's bands, and probably its defects' levels with them, lie 1.0 eV lower against the channel than on a cation-terminated (001) face, and the barrier for electrons is 0.4 eV in place of 1.4. Measured barriers are nearer the latter."], "members": [{"member": "a dangling bond on As, backed by two Ga and one As, at H108, 1.6 Å into the GaAs from interface 2, the lower As-terminated (001) face of GaAs under Al₂O₃", "note": "In HSE06 and r²SCAN H243 ends on As4 alone, and not midway in a bond. In r²SCAN another route's start, with the reactants placed otherwise, lies 0.30 eV under this one's, so the barrier from there is that much higher.", "HSE06": -0.62, "HISS": -0.62, "r²SCAN": -0.62, "RPBE": -0.62}, {"member": "a dangling bond on As, backed by two Ga, at H106, 0.7 Å into the GaAs from interface 1, the upper As-terminated (001) face of GaAs under Al₂O₃", "note": "In HSE06 and r²SCAN the step between the relaxed ends differs from its name, as As101–As104 also forms. In HSE06 and r²SCAN H243 ends on Ga93 alone, and not midway in a bond. In r²SCAN another route's end, with the products placed otherwise, lies 0.31 eV under this one's, so the barrier from there is that much higher.", "HSE06": 1.61, "HISS": 1.62, "r²SCAN": 1.62, "RPBE": 1.65}], "agreement": {"margin": 0.05, "all methods": {"on_each_member's_sign": {"agree": 2, "disagree": 0}, "on_each_pair's_order": {"agree": 1, "disagree": 0}}, "HISS against HSE06": {"on_each_member's_sign": {"agree": 2, "disagree": 0}, "on_each_pair's_order": {"agree": 1, "disagree": 0}, "mean_difference": 0.005, "mean_absolute_difference_as_percent_of_the_mean_size": 0.4, "mean_absolute_difference_in_changes_between_members_as_percent_of_their_mean_size": 0.4}, "r²SCAN against HSE06": {"on_each_member's_sign": {"agree": 2, "disagree": 0}, "on_each_pair's_order": {"agree": 1, "disagree": 0}, "mean_difference": 0.005, "mean_absolute_difference_as_percent_of_the_mean_size": 0.4, "mean_absolute_difference_in_changes_between_members_as_percent_of_their_mean_size": 0.4}, "RPBE against HSE06": {"on_each_member's_sign": {"agree": 2, "disagree": 0}, "on_each_pair's_order": {"agree": 1, "disagree": 0}, "mean_difference": 0.02, "mean_absolute_difference_as_percent_of_the_mean_size": 1.8, "mean_absolute_difference_in_changes_between_members_as_percent_of_their_mean_size": 1.8}}}, {"quantity": "the top's height over the separated reactants, with the site neutral, any molecule in the gas and any carrier at the band edge of GaAs, in eV", "methods_and_checks": ["Plane-wave PAW DFT, with waves that fade out about a cutoff of 510 eV and end at 561, the one k-point (¼, ¼, ¼) and 0.01 eV of Gaussian smearing. A learned potential proposed each route, and r²SCAN and HSE06 each relaxed its ends and its elastic band, unless a member's note says otherwise. The other hybrids are single points on HSE06's path, and the other functionals on r²SCAN's. Each member has its own lowest route, so the partner atoms can differ, as well as what the series changes. A route has a start and an end. Each is this route's own local minimum, with the reactants or the products side by side, and their lowest form can lie well under it. Against 10 measured activation energies of H₂'s reaction with dangling bonds and of the H's loss, with zero-point terms, HSE06 was 0.35 eV off on average (16% of their size). That missed our marks, but beat predicting no change between like cases. The others' mean misses were: HISS 0.36 eV (17%), r²SCAN 0.39 eV (18%). At the Si and Ge of a channel, its barriers counted from H₂ in the gas were on average 0.33 eV too low (21%), and its energies to free an H atom 0.48 eV too high (18%). Some of the measured barriers count from H₂ dissolved in the oxide, which could move that first error by 0.1 eV (6%) either way. Those are all in Si, SiGe, SiC or SiO₂, and no other material's, passivant's or step's energy was checked. On Al₂O₃ on As-terminated GaAs(001): Its faces' As was allowed to bond to the film's metal but not to O, which sets a large dipole. Eight As atoms there are threefold. In HSE06 the film's bands, and probably its defects' levels with them, lie 1.0 eV lower against the channel than on a cation-terminated (001) face, and the barrier for electrons is 0.4 eV in place of 1.4. Measured barriers are nearer the latter."], "members": [{"member": "a dangling bond on As, backed by two Ga and one As, at H108, 1.6 Å into the GaAs from interface 2, the lower As-terminated (001) face of GaAs under Al₂O₃", "note": "In HSE06 and r²SCAN H243 ends on As4 alone, and not midway in a bond. In r²SCAN another route's start, with the reactants placed otherwise, lies 0.30 eV under this one's, so the barrier from there is that much higher.", "HSE06": 0.89, "HISS": 1.04, "r²SCAN": 0.78, "RPBE": 0.66}, {"member": "a dangling bond on As, backed by two Ga, at H106, 0.7 Å into the GaAs from interface 1, the upper As-terminated (001) face of GaAs under Al₂O₃", "note": "In HSE06 and r²SCAN the step between the relaxed ends differs from its name, as As101–As104 also forms. In HSE06 and r²SCAN H243 ends on Ga93 alone, and not midway in a bond. In r²SCAN another route's end, with the products placed otherwise, lies 0.31 eV under this one's, so the barrier from there is that much higher.", "HSE06": 1.69, "HISS": 1.71, "r²SCAN": 1.69, "RPBE": 1.7}], "agreement": {"margin": 0.05, "all methods": {"on_each_member's_sign": {"agree": 2, "disagree": 0}, "on_each_pair's_order": {"agree": 1, "disagree": 0}}, "HISS against HSE06": {"on_each_member's_sign": {"agree": 2, "disagree": 0}, "on_each_pair's_order": {"agree": 1, "disagree": 0}, "mean_difference": 0.085, "mean_absolute_difference_as_percent_of_the_mean_size": 6.6, "mean_absolute_difference_in_changes_between_members_as_percent_of_their_mean_size": 16.2}, "r²SCAN against HSE06": {"on_each_member's_sign": {"agree": 2, "disagree": 0}, "on_each_pair's_order": {"agree": 1, "disagree": 0}, "mean_difference": -0.055, "mean_absolute_difference_as_percent_of_the_mean_size": 4.3, "mean_absolute_difference_in_changes_between_members_as_percent_of_their_mean_size": 13.7}, "RPBE against HSE06": {"on_each_member's_sign": {"agree": 2, "disagree": 0}, "on_each_pair's_order": {"agree": 1, "disagree": 0}, "mean_difference": -0.11, "mean_absolute_difference_as_percent_of_the_mean_size": 9.3, "mean_absolute_difference_in_changes_between_members_as_percent_of_their_mean_size": 30.0}}}]}